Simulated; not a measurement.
{"formula": "Cs3Cu2F7", "space_group": "I4/mmm", "property": "orbital make-up of the electronic states", "method": {"name": "r²SCAN+U (U = 3 eV on Cu), with Löwdin's projections of the states", "program": "our DFT code", "known_error": "In our tests on eleven compounds of Cr to Ni, VASP's U, which acts on other orbitals than our DFT code's, gave the d states 1 to 9 points more of the valence edge, in one made the lowest empty state another band's, and moved the d states' centre up by up to 0.4 eV and the anion's p down by up to 0.6 in the five where those were compared, while another choice of orbitals often changes a share by 10 to 60% of itself."}, "notes": ["Our DFT code projects the states on free atoms' orbitals, made orthogonal by Löwdin's method, and our own script averages over energy, so counts and shares are approximate.", "A shell's centre is the mean energy of the middle 80% of its filled states, over all its element's atoms, and its marks are the means around their 10% and 90% points. Its count includes its share of the bonds, so a formally empty shell has one too.", "What a shell has below the lowest energy that is counted, as in the 2s bands of N, O and F, is left out, so its count can be short.", "Energies are from the valence-band top, and states are counted down to −12 eV, or −17 for Cs 5p. A shell may have gaps between its marks, so its centre is a mean and needn't be a level. Weight in a distant band can pull a mark far out, and the centre too.", "The U lowers the filled states of the shell that it acts on and raises the empty ones, so these figures depend on its size.", "The shares of the highest filled and the lowest empty state are means over any states that are degenerate with them. Those within 0.3 eV can differ, since a flatter band nearby can outweigh that state.", "The rest of the states lies in shells that aren't named, such as most elements' outer s, or in no orbital, as between the atoms. Most metals' empty p shells aren't projected on, so their neighbours' counts and shares take in part of that weight.", "The empty d shell of Cs isn't projected on, so the other atoms' shares take in part of that weight.", "These states are calculated without spin–orbit coupling, which would split Cs 5p.", "The remaining notes are on the crystal's structure and ground state.", "In our tests on five chlorides and bromides, the gap in r²SCAN with a U was up to 1.5 eV too narrow. We have tested no fluoride, whose gap may be several eV too narrow.", "r²SCAN+U can choose the wrong magnetic order, or give one to a crystal that really has none."], "caution": "The crystal's structure or ground state is in some doubt; see the notes after the results.", "values": {"filled_shells": {"Cs 5p": {"electrons_per_atom": 5.9, "centre_eV": -5.9, "lower_mark_eV": -6.7, "upper_mark_eV": -3.6}, "Cu 3d": {"electrons_per_atom": 9.1, "centre_eV": -3.44, "lower_mark_eV": -5.4, "upper_mark_eV": -1.4}, "F 2p": {"electrons_per_atom": 5.8, "centre_eV": -2.6, "lower_mark_eV": -5.0, "upper_mark_eV": -1.5}}, "shares_within_0.3_eV_of_the_valence_band_top_percent": {"F 2p": 55, "Cu 3d": 44, "the rest": 1}, "shares_within_0.3_eV_of_the_conduction_band_bottom_percent": {"Cu 3d": 79, "F 2p": 17, "the rest": 4}, "shares_of_the_highest_filled_state_percent": {"F 2p": 57, "Cu 3d": 43, "the rest": 1}, "shares_of_the_lowest_empty_state_percent": {"Cu 3d": 81, "F 2p": 12, "the rest": 7}}, "structure": {"cell": {"a": 4.327, "c": 22.136}, "sites": [["Cs", "2a", 0, 0, 0], ["Cs", "4e", 0, 0, 0.1833], ["Cu", "4e", 0, 0, 0.4107], ["F", "2b", 0, 0, 0.5], ["F", "4e", 0, 0, 0.3258], ["F", "8g", 0, 0.5, 0.0919]], "relaxed_in": "r²SCAN+U (U = 3 eV on Cu)", "starting_structure": "a calculated one from the Alexandria database"}, "ground_state": {"method": "r²SCAN+U", "program": "our DFT code", "energy_above_hull_meV_per_atom": 46, "magnetic_order": "antiferromagnetic"}, "notes_on_the_results": {"notes": ["The highest energy at which Cs 5p holds most of the states is −5.26 eV, with no empty range between that and the next filled states.", "The remaining notes are on the crystal's structure and ground state.", "In rougher runs, whose k-points may differ, another magnetic order lies only 2.9 meV per Cu above the one that is given, and has a gap in r²SCAN+U that is about 0.4 eV narrower.", "The electrons with a U may settle in several states, and this is the lowest that a search found in this cell."]}, "run_times": {"this_property": ["Our DFT code, r²SCAN+U single point with density of states (24 atoms, 100 k-points, 900-point k-mesh for the density of states, spin-polarised): 2.1 min on 16 vCPUs (Intel Xeon)."]}}